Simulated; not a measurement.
{"formula": "Nb10Ge6C", "space_group": "P-31m", "property": "orbital make-up of the electronic states", "method": {"name": "r²SCAN, with Löwdin's projections of the states", "program": "our DFT code", "known_error": "In our tests on 61 crystals, our DFT code and VASP agreed within 0.05 eV on a centre and 1 point on a share nine times in ten, but another choice of orbitals often changes a share by 10 to 60% of itself, and typically moves a centre by 0.1 eV, or by 0.3 for an early metal's d and 0.7 for a metal's p."}, "notes": ["Our DFT code projects the states on free atoms' orbitals, made orthogonal by Löwdin's method, and our own script averages over energy, so counts and shares are approximate.", "A shell's centre is the mean energy of the middle 80% of its filled states, over all its element's atoms, and its marks are the means around their 10% and 90% points. Its count includes its share of the bonds, so a formally empty shell has one too.", "Energies are from the Fermi level, and states are counted down to −17 eV. A shell may have gaps between its marks, so its centre is a mean and needn't be a level. Weight in a distant band can pull a mark far out, and the centre too.", "Densities of states are of both spins, and are converged to about 5%, except beside narrow peaks and in dips. Those at the Fermi level are averaged over about 0.1 eV, so beside a steep edge they take in its tail.", "The rest of the states lies in shells that aren't named, such as most elements' outer s, or in no orbital, as between the atoms. Most metals' empty p shells aren't projected on, so their neighbours' counts and shares take in part of that weight."], "values": {"filled_shells": {"Nb 4d": {"electrons_per_atom": 4.3, "centre_eV": -2.86, "lower_mark_eV": -6.7, "upper_mark_eV": -0.7}, "Ge 4s": {"electrons_per_atom": 1.2, "centre_eV": -9.85, "lower_mark_eV": -11.0, "upper_mark_eV": -6.5}, "Ge 4p": {"electrons_per_atom": 2.8, "centre_eV": -3.88, "lower_mark_eV": -6.1, "upper_mark_eV": -2.1}, "C 2p": {"electrons_per_atom": 3.2, "centre_eV": -4.48, "lower_mark_eV": -5.9, "upper_mark_eV": -2.8}}, "states_at_the_fermi_level_per_eV_per_atom": 0.54, "mean_states_per_eV_per_atom_in_ranges_from_the_fermi_level": {"−1.5 to 0 eV": 0.41, "−0.3 to 0 eV": 0.4, "0 to 0.3 eV": 0.54, "0 to 1.5 eV": 0.72}, "shares_at_the_fermi_level_percent": {"Nb 4d": 87, "Ge 4p": 7, "Ge 4s": 1, "C 2p": 1, "the rest": 4}, "states_at_the_fermi_level_per_eV_per_atom_of_its_element": {"Nb 4d": 0.8, "Ge 4s": 0.012, "Ge 4p": 0.11, "C 2p": 0.062}}, "structure": {"cell": {"a": 7.679, "c": 5.307}, "sites": [["Nb", "2c", "1/3", "2/3", 0], ["Nb", "2d", "1/3", "2/3", 0.5], ["Nb", "6k", 0.2385, 0, 0.2422], ["Ge", "6k", 0.3982, 0, 0.7438], ["C", "1a", 0, 0, 0]], "relaxed_in": "r²SCAN", "starting_structure": "a calculated one from the Materials Project"}, "ground_state": {"method": "r²SCAN", "program": "our DFT code", "energy_above_hull_meV_per_atom": 0, "magnetic_order": "none"}, "notes_on_the_results": {"notes": ["Within 1.5 eV of the Fermi level the density of states, per eV and atom and averaged over about 0.1 eV, is highest (0.95) at +0.90 eV. Within 1.5 eV of the Fermi level it is lowest (0.27) at −0.30 eV."]}, "run_times": {"this_property": ["Our DFT code, r²SCAN single point with density of states (17 atoms, 252 k-points, 1,300-point k-mesh for the density of states): 37 s on 16 vCPUs (AMD EPYC)."]}}